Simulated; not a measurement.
{"formula": "NiSO4·H2O", "space_group": "C2/c", "property": "dielectric response", "method": {"name": "r²SCAN+U (U = 2.4 eV on Ni) finite displacements for the vibrations and the Born charges, by forces and Berry phases, and HSE06 perturbation theory for the electronic permittivity, at 0 K, in its magnetic order", "program": "dft", "known_error": "In our tests of this method on magnetic insulators in which HSE06 gave a value, most of them with a U, the electronic permittivity was typically 5% from the measured one (12 crystals, whose mean errors reached 10%), and the static one typically 7% (15, many measured at room temperature, whose mean errors reached 21%), but no tested crystal was molecular or hydrogen-bonded."}, "notes": ["Perturbation theory here doesn't take r²SCAN with spin, so the electronic permittivity is HSE06's, on the same structure.", "Harmonic stretches of bonds to H lie several per cent above the real ones.", "Any group that turns in the real crystal, and would add to the static permittivity, is held here in one orientation.", "The indices and the reflectance, at normal incidence, hold well below the gap and above the vibrations, and the polarisability is by Clausius and Mossotti's relation. A single permittivity is a mean over directions, and the single index and the reflectance follow from the mean electronic permittivity. The principal indices are listed lowest first, and the birefringence is their spread.", "Tensors have x along a and y in the plane of a and b, and a Born tensor is that of the atom at its site's listed position, with a row for each direction of the field. An element's sites are numbered in the structure's order.", "The listed frequencies are harmonic, at Γ and transverse, with each degenerate set given once. Stability away from Γ wasn't calculated.", "The remaining notes are on the crystal's structure and ground state.", "In our tests on oxides of divalent Mn or Ni, the gap in r²SCAN with a U was mostly too narrow, by up to 1.8 eV.", "r²SCAN+U can choose the wrong magnetic order, or give one to a crystal that really has none."], "values": {"static_permittivity": 5.94, "electronic_permittivity": 2.72, "ionic_permittivity": 3.22, "refractive_index": 1.65, "principal_refractive_indices": [1.615, 1.638, 1.693], "birefringence": 0.078, "reflectance_below_the_gap": 0.06, "electronic_polarisability_Å3_per_formula_unit": 7.48, "static_permittivity_tensor": [[7.49, 0, 0.06], [0, 5.01, 0], [0.06, 0, 5.31]], "electronic_permittivity_tensor": [[2.83, 0, -0.09], [0, 2.68, 0], [-0.09, 0, 2.65]], "born_charges_e": [{"site": "Ni", "mean": 2.23, "tensor": [[2.13, -0.26, 0.03], [-0.32, 2.3, -0.08], [-0.27, -0.03, 2.24]]}, {"site": "H", "mean": 0.7, "tensor": [[1.24, -0.38, -0.19], [-0.29, 0.47, 0.09], [-0.1, 0.03, 0.4]]}, {"site": "S", "mean": 3.78, "tensor": [[3.92, 0, -0.58], [0, 3.68, 0], [0.22, 0, 3.74]]}, {"site": "O1", "mean": -1.2, "tensor": [[-1.58, 0, -0.02], [0, -0.86, 0], [-0.15, 0, -1.17]]}, {"site": "O2", "mean": -1.51, "tensor": [[-1.59, 0.52, 0.75], [0.46, -1.37, -0.59], [0.55, -0.54, -1.56]]}, {"site": "O3", "mean": -1.6, "tensor": [[-1.88, 0.45, -0.27], [0.41, -1.66, 0.55], [-0.35, 0.56, -1.25]]}], "infrared_active_frequencies_cm-1": [117, 121, 187, 189, 202, 237, 256, 301, 301, 307, 359, 371, 420, 542, 591, 618, 618, 719, 940, 987, 1001, 1082, 1110, 1157, 1590, 3237, 3254], "permittivity_that_each_adds": [0.04, 0.08, 0.12, 0.34, 0.09, 0.33, 0.24, 0.4, 0.07, 0.37, 0.03, 0.06, 0.0, 0.01, 0.09, 0.21, 0.03, 0.05, 0.24, 0.01, 0.02, 0.05, 0.13, 0.15, 0.0, 0.05, 0.01], "other_optical_frequencies_cm-1": [64, 130, 145, 207, 250, 253, 274, 299, 369, 411, 520, 603, 611, 619, 711, 997, 998, 1020, 1067, 1093, 1201, 1575, 3242, 3244], "highest_polar_longitudinal_frequency_cm-1": 3329}, "structure": {"cell": {"a": 6.762, "b": 7.693, "c": 7.409, "beta": 116.82}, "sites": [["Ni", "4c", 0.25, 0.25, 0], ["H", "8f", 0.0871, 0.0454, 0.7038], ["S", "4e", 0, 0.4107, 0.25], ["O", "4e", 0, 0.8793, 0.25], ["O", "8f", 0.0162, 0.302, 0.0943], ["O", "8f", 0.2009, 0.4767, 0.8425]], "relaxed_in": "r²SCAN+U (U = 2.4 eV on Ni)", "starting_structure": "a measured one from the Crystallography Open Database"}, "ground_state": {"method": "r²SCAN+U", "program": "dft", "energy_above_hull_meV_per_atom": 0, "magnetic_order": "antiferromagnetic"}, "notes_on_the_results": {"notes": ["Of the 3.22 that the ions add to the mean permittivity, 0.40 comes from the vibration at 301 cm⁻¹ (kinetic energy 66% O and 21% Ni), 0.37 from that at 307 cm⁻¹ (61% O and 32% Ni) and 0.34 from that at 189 cm⁻¹ (49% Ni and 46% O). The lowest vibration that adds 0.1 or more is at 187 cm⁻¹ (56% Ni and 39% O), and adds 0.12. The polar vibrations' mean frequency, weighted by what each adds and taken over inverse squares, is 276 cm⁻¹. That leaves out those under 121 cm⁻¹, which together add only 0.04.", "The lowest optical vibration's kinetic energy is 90% O, and the highest one's 96% H.", "The structure's symmetry forbids piezoelectricity.", "For comparison, the crystal was relaxed again and calculated wholly in PBEsol, with a U of 6.2 eV on Ni. Its volume there is 0.1% larger. Its gap on the k-mesh is then 4.09 eV. That gives a mean electronic permittivity of 2.95 and a static one of 6.11, with the lowest vibration at 73 cm⁻¹. That relaxation, and any run in PBEsol with phonons or Berry phases, count in this record's times, but not in its values."]}, "run_times": {"this_property": ["r²SCAN+U finite-difference Γ-point phonons with their ground state (36 atoms, 36 k-points, spin-polarised): 7.5 min on 16 vCPUs (AMD EPYC).", "r²SCAN+U single point with Berry-phase polarisation, 28 runs (36 atoms, 36 k-points, spin-polarised): 10 to 40 s each on 16 vCPUs (AMD EPYC), summing to 14 min.", "HSE06 single point (36 atoms, 8 k-points, spin-polarised): 46 s on 16 vCPUs (AMD EPYC).", "HSE06 DFPT permittivity and Born charges with their ground state (36 atoms, 8 k-points, further k-points of its own for the field's response, spin-polarised): 6.5 min on 16 vCPUs (AMD EPYC).", "PBEsol+U single point, 2 runs (36 atoms, spin-polarised): 11 s (36 k-points) and 15 s (120 k-points) on 16 vCPUs (AMD EPYC).", "PBEsol+U relaxation (36 atoms, 36 k-points, spin-polarised, 8 steps): 20 s on 16 vCPUs (AMD EPYC).", "PBEsol+U single point with band energies, 3 runs (36 atoms, 120 k-points, spin-polarised): from 20 s (bands at 15 k-points) to 32 s (bands at 90 k-points) on 16 vCPUs (AMD EPYC), summing to 74 s.", "PBEsol+U DFPT Γ-point phonons, permittivity and Born charges with their ground state (36 atoms, 36 k-points, further k-points of its own for the field's response, spin-polarised): 2.7 min on 16 vCPUs (AMD EPYC).", "Together these used 9.0 vCPU-hours."]}}